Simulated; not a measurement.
{"formula": "Ti2PdAl", "space_group": "Cmmm", "property": "Bader charges", "method": {"name": "r²SCAN, with Bader's analysis of the density", "program": "our DFT code", "known_error": "In our tests on over 100 crystals, our DFT code's and VASP's mean charges of an element differed by 0.01 e in the median, and by about 0.3 e at most, in perchlorates, where our DFT code's match a calculation with all the electrons."}, "notes": ["A Bader charge is not an oxidation state: in a salt it's usually smaller, and in an alloy it also counts how the atoms share the space.", "Our own script averages the atoms' charges, and gives any maximum of the density on a bond between two like atoms of a non-metal or metalloid to those atoms.", "Electrons between the atoms, as in an electride, count as an atom's unless the density has a maximum there.", "The remaining notes are on the crystal's structure and ground state.", "r²SCAN can give a metal moments that are too large, or that the real one lacks, and can choose the wrong order."], "caution": "The crystal's structure or ground state is in some doubt; see the notes after the results.", "values": {"mean_charges_e": {"Ti": 1.04, "Pd": -1.67, "Al": -0.41}, "mean_basin_volumes_Å3": {"Ti": 11.8, "Pd": 22.4, "Al": 17.2}}, "structure": {"cell": {"a": 5.542, "b": 8.048, "c": 2.84}, "sites": [["Ti", "4e", 0.25, 0.25, 0], ["Pd", "2c", 0.5, 0, 0.5], ["Al", "2d", 0, 0, 0.5]], "relaxed_in": "r²SCAN", "starting_structure": "a calculated one from the Alexandria database"}, "ground_state": {"method": "r²SCAN", "program": "our DFT code", "energy_above_hull_meV_per_atom": 47, "magnetic_order": "antiferromagnetic", "kind_of_order_is_decided_in_this_method": false}, "notes_on_the_results": {"notes": ["The remaining notes are on the crystal's structure and ground state.", "The magnetic order is undecided, since the lowest states are too close to rank with confidence."]}, "run_times": {"this_property": ["Our DFT code, r²SCAN single point with Bader charges (8 atoms, 1,632 k-points, spin-polarised): 96 s on 16 vCPUs (Intel Xeon)."]}}